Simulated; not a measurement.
{"formula": "Ba2CmO4", "space_group": "Pbam", "property": "relaxed structure and formation energy", "method": {"name": "r²SCAN", "program": "dft", "known_error": "On compounds of Pa to Cm in our tests, with or without rVV10, it missed over 50 measured formation enthalpies by 0.07 to 0.08 eV per atom and 147 volumes by 2.2% on average."}, "notes": ["DFT took every step of the relaxation. No distortion of lower symmetry was looked for, except any that an order of spins or orbitals brings, so the crystal may be unstable against one.", "The values with spin–orbit coupling rest on a further run, with no atom moved and the spins started along c. All the others leave it out. With Pa to Cm we haven't tested the coupling's effect on the formation energy against measurement, and it can differ much between functionals and between programs.", "The hull is built from a list of measured and predicted phases of these elements, in the same method. Most of those were relaxed by a learned potential and then loosely by DFT, which in a few left the potential's cell as it was.", "In our tests the cohesive energies of Th to Cm missed by up to 1 eV per atom.", "The density takes Cm's mass number as 247.", "A label such as O1 counts that element's sites, in the structure's order.", "The formation energy is relative to bcc Ba, antiferromagnetic distorted double hcp Cm and O₂ molecules.", "Nearly all the compounds of Cm from which the hull is built are copies of like elements' compounds, so a missing competing phase is likelier than usual.", "A partly filled 5f shell has several states in r²SCAN, and a calculation can end in one that is up to 0.1 eV per atom above the lowest, with another gap and another ranking of the magnetic orders.", "The moments on curium are the spins alone, without the orbital moment, which opposes the spin and is usually as large or larger. The real moments on curium, and their order, may be quite different, or they may vanish.", "Curium has no stable isotope, so this crystal is radioactive.", "r²SCAN can choose the wrong magnetic order, or give one to a crystal that really has none."], "values": {"formation_energy_eV_per_atom": -2.952, "energy_above_hull_meV_per_atom": 20, "cohesive_energy_eV_per_atom": 5.7, "band_gap_eV": 0.57, "gap_is_direct": false, "least_direct_gap_eV": 0.68, "density_g_per_cm3": 7.58, "volume_Å3_per_atom": 18.34, "magnetic_order": "antiferromagnetic", "kind_of_order_is_decided_in_this_method": true, "net_moment_μB_per_formula_unit": 0.0, "formation_energy_with_spin_orbit_eV_per_atom": -2.984, "band_gap_with_spin_orbit_eV": 0.69, "dimensions_of_bonding": 3, "is_polar": false, "nearest_neighbours_Å": {"Cm–O": 2.1, "Ba–O": 2.63}, "neighbours": {"Ba": "7 O (6 at 2.63 to 2.75 and 1 at 3.12 Å)", "Cm": "6 O (2 at 2.10 and 4 at 2.39 Å, the nearest two 180° apart) [CmO₆ octahedron, uneven bonds, angles 78 to 102°]", "O1": "2 Cm at 2.39 Å (102° apart) and 3 Ba (1 at 2.63, 1 at 2.75 and 1 at 3.12 Å)", "O2": "1 Cm at 2.10 Å and 4 Ba at 2.72 Å"}, "shortest_distances_of_other_pairs_Å": {"Ba–Ba": 3.62, "Cm–Cm": 3.71, "Ba–Cm": 3.86}, "lowest_mixture_of_other_formulas": [{"formula": "BaCmO3", "space_group": "Pnma", "share_of_atoms": 0.714, "formation_energy_eV_per_atom": -3.057, "structure_is_by_analogy": true}, {"formula": "BaO", "space_group": "Fm-3m", "share_of_atoms": 0.286, "formation_energy_eV_per_atom": -2.759, "structure_is_from": "the Materials Project"}], "energy_above_that_mixture_meV_per_atom": 20}, "structure": {"cell": {"a": 6.491, "b": 10.661, "c": 3.711}, "sites": [["Ba", "4g", 0.0654, 0.3247, 0], ["Cm", "2b", 0, 0, 0.5], ["O", "4g", 0.2191, 0.0472, 0], ["O", "4h", 0.1291, 0.8193, 0.5]], "relaxed_in": "r²SCAN", "before_relaxation": {"source": "a guess, made by putting other elements into another crystal's structure, with its cell estimated from like compounds, by learned potentials and a fit to DFT's volumes", "space_group": "Pbam", "cell": {"a": 6.386, "b": 10.78, "c": 3.657}, "sites": [["Ba", "4g", 0.0612, 0.3221, 0], ["Cm", "2b", 0, 0, 0.5], ["O", "4g", 0.2116, 0.0454, 0], ["O", "4h", 0.1361, 0.8159, 0.5]]}}, "notes_on_the_results": {"notes": ["Through its 7 O, Ba shares faces with 2 Ba, edges with 3 Ba and 4 Cm, and corners with 6 Ba and 2 Cm. Through its 6 O, Cm shares edges with 8 Ba and 2 Cm, and corners with 4 Ba.", "Another structure of this formula, one built by analogy with a form of Ba₂GdO₄, in space group I4/mmm, lies 2 meV per atom above the crystal, which counts as a tie, and has nearly the same volume.", "The relaxed crystal is itself among the listed phases, one built by analogy with a form of Sr₂CeO₄.", "Its gap is called direct or indirect in the zone of the magnetic cell, which is twice as large as the crystal's primitive cell and folds its bands. r²SCAN puts the filled 5f levels of curium too high and the empty ones too low, so the real gap may be much wider than r²SCAN's, as it was by 1.5 to 2 eV in our tests of three dioxides."]}, "run_times": {"relaxation_and_ground_state": ["r²SCAN single point, 10 runs (spin-polarised): from 31 s (14 atoms, 40 k-points) to 85 s (28 atoms, 24 k-points, light settings) on 4 vCPUs, summing to 9.0 min.", "r²SCAN single point, 4 runs (spin-polarised): from 37 s (14 atoms, 192 k-points) to 68 s (28 atoms, 72 k-points) on 16 vCPUs (Intel Xeon), summing to 3.3 min.", "r²SCAN relaxation, 2 runs (spin-polarised): 2.3 min (28 atoms, 72 k-points, 4 steps) and 2.5 min (14 atoms, 150 k-points, 8 steps) on 16 vCPUs (Intel Xeon).", "r²SCAN single point with band energies, 4 runs (28 atoms, spin-polarised): from 35 s (24 k-points, bands at 15 k-points) to 1.9 min (72 k-points, bands at 72 k-points) on 16 vCPUs (Intel Xeon), summing to 4.1 min.", "r²SCAN+SOC single point with band energies, 2 runs (28 atoms, 24 k-points): 9.4 min (bands at 15 k-points) and 32 min (with a search for the band edges over many further k-points) on 16 vCPUs (Intel Xeon).", "Together these used 15 vCPU-hours."]}}